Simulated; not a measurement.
{"formula": "CrTeSe", "space_group": "P3m1", "property": "plasma frequency and Fermi velocity", "method": {"name": "r²SCAN+rVV10", "program": "The DFT code and BoltzTraP2 26.3.1", "known_error": "In our tests on 28 metals, its plasma frequencies missed the measured ones by 13% in the median and were mostly too high, most of all in the magnets Fe and FeSn, at 1.7 and 2.6 times the measured."}, "notes": ["BoltzTraP2 interpolated the bands from 357 irreducible k-points. The sums over the Fermi surface are at 300 K, without spin–orbit coupling. The plasma frequency is Drude's, unscreened. All electrons are taken to have one mean free path λ, which isn't calculated. Correlations that make electrons heavier are left out.", "These are the figures of the magnetic order that is given, and can change much with that order.", "The remaining notes are on the crystal's structure and ground state.", "Without a U, r²SCAN+rVV10 can turn an insulating sulfide or selenide with moments into a metal, as r²SCAN did GaV₄S₈ in our tests, though most such metals had no gap in HSE06 either.", "r²SCAN+rVV10 can give a metal moments that are too large, or that the real one lacks, and can choose the wrong order.", "r²SCAN's large moments on Cr made several metals' volumes over 5% too large in our tests."], "values": {"plasma_frequency_eV": 3.96, "rms_fermi_velocity_1e5_m_per_s": 5.74, "resistivity_times_mean_free_path_1e-16_ohm_m2": 18.7, "lowest_plasma_frequency_eV": 2.61, "highest_plasma_frequency_eV": 4.49, "resistivity_times_mean_free_path_along_best_axis_1e-16_ohm_m2": 14.7, "resistivity_times_mean_free_path_along_worst_axis_1e-16_ohm_m2": 42.0, "spin_polarisation_of_current_percent": 25}, "structure": {"cell": {"a": 3.62, "c": 6.16}, "sites": [["Cr", "1a", 0, 0, 0], ["Te", "1b", "1/3", "2/3", 0.2867], ["Se", "1c", "2/3", "1/3", 0.7874]], "relaxed_in": "r²SCAN+rVV10", "starting_structure": "a calculated one, made by putting other elements into a structure from the Materials Project or the Crystallography Open Database and relaxing it with the learned potential PET-OMat"}, "ground_state": {"method": "r²SCAN+rVV10", "program": "dft", "energy_above_hull_meV_per_atom": 75, "magnetic_order": "ferromagnetic"}, "notes_on_the_results": {"notes": ["The plasma frequency is 4.49 eV in the ab plane and 2.61 along c, with a root mean square of 3.96.", "The resistivity times λ is 14.7 × 10⁻¹⁶ Ω m² in the ab plane and 42.0 along c, with a harmonic mean of 18.7.", "The mean plasma frequency is 3.13 eV for the majority spin and 2.43 eV for the minority spin, which add in squares. In these sums the two spins have 0.29 and 0.13 states per eV and atom, with root-mean-square velocities of 5.47 and 6.29 × 10⁵ m/s. With one relaxation time, the current's spin polarisation is 25%, in favour of the majority spin."]}, "run_times": {"this_property": ["r²SCAN+rVV10 single point with band energies, 3 runs (3 atoms, 3,600 k-points, spin-polarised): from 18 s (bands at 147 k-points) to 22 s (bands at 320 k-points) on 16 vCPUs (AMD EPYC), summing to 60 s.", "BoltzTraP2, band interpolation and Boltzmann transport, 2 runs (3 atoms, 6 bands): 12 s (147 irreducible k-points) and 16 s (357 irreducible k-points) on 4 vCPUs (AMD EPYC).", "Together these used 18 vCPU-minutes."]}}